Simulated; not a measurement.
{"formula": "CaAg4Zn", "space_group": "Pmma", "property": "relaxed structure and formation energy", "method": {"name": "r²SCAN", "program": "dft", "known_error": "On alloys and other crystals with few anions or none in our tests, it missed measured formation enthalpies by 0.05 eV per atom and volumes by 1.5% on average. Its competing phases and elements may have used any of our builds. Put on one zero, their energies agreed within 0.13 meV per atom in nine of ten, but about one magnetic run in fifty ended in another state."}, "notes": ["A learned potential took the relaxation's first steps, and DFT finished it. No distortion of lower symmetry was looked for, except any that an order of spins or orbitals brings, so the crystal may be unstable against one.", "The hull is built from a list of measured and predicted phases of these elements, in the same method. Most of those were relaxed by a learned potential and then loosely by DFT, which in a few left the potential's cell as it was.", "In our tests the cohesive energies of 22 transition metals missed by 0.4 eV per atom on average, and a compound carries its elements' errors in proportion.", "The states at the Fermi level are averaged over about 0.1 eV.", "A label such as Ag1 counts that element's sites, in the structure's order.", "The formation energy is relative to fcc Ca, fcc Ag and hcp Zn.", "Our list of phases has no other structure of this formula, so none was compared."], "structure": {"cell": {"a": 7.994, "b": 4.051, "c": 7.276}, "sites": [["Ca", "2e", 0.25, 0, 0.3817], ["Ag", "2a", 0, 0, 0], ["Ag", "2f", 0.25, 0.5, 0.0495], ["Ag", "4j", 0.0521, 0.5, 0.6912], ["Zn", "2e", 0.25, 0, 0.7841]], "relaxed_in": "r²SCAN", "before_relaxation": {"source": "a calculated one from the Alexandria database", "space_group": "Pmma", "cell": {"a": 8.105, "b": 4.094, "c": 7.331}, "sites": [["Ca", "2e", 0.25, 0, 0.3799], ["Ag", "2a", 0, 0, 0], ["Ag", "2f", 0.25, 0.5, 0.0503], ["Ag", "4j", 0.0515, 0.5, 0.69], ["Zn", "2e", 0.25, 0, 0.7823]]}}, "values": {"formation_energy_eV_per_atom": -0.127, "energy_above_hull_meV_per_atom": 68, "cohesive_energy_eV_per_atom": 2.63, "band_gap_eV": 0.0, "states_at_fermi_level_per_eV_per_atom": 0.38, "unenhanced_sommerfeld_coefficient_mJ_per_K2_per_mol_of_atoms": 0.88, "density_g_per_cm3": 7.57, "volume_Å3_per_atom": 19.64, "magnetic_order": "none", "dimensions_of_bonding": 3, "is_polar": false, "nearest_neighbours_Å": {"Ag–Zn": 2.54, "Ca–Zn": 2.93}, "neighbours": {"Ca": "1 Zn at 2.93 Å and 12 Ag (2 at 3.15, 4 at 3.20 and 6 at 3.42 Å)", "Ag1": "2 Zn at 2.54 Å (180° apart), 8 Ag (4 at 2.87 and 4 at 3.05 Å) and 2 Ca at 3.42 Å [cuboctahedron]", "Ag2": "2 Zn at 2.80 Å, 8 Ag (4 at 2.87, 2 at 3.05 and 2 at 3.06 Å) and 2 Ca at 3.15 Å [distorted cuboctahedron]", "Ag3": "2 Zn at 2.66 Å, 6 Ag at 2.90 to 3.16 Å and 4 Ca (2 at 3.20 and 2 at 3.42 Å)", "Zn": "8 Ag (2 at 2.54, 4 at 2.66 and 2 at 2.80 Å) and 1 Ca at 2.93 Å"}, "lowest_mixture_of_other_formulas": [{"formula": "Ca2Ag7", "space_group": "Cmcm", "share_of_atoms": 0.538, "formation_energy_eV_per_atom": -0.218, "structure_is_from": "the Materials Project"}, {"formula": "CaAg8Zn4", "space_group": "I4/mmm", "share_of_atoms": 0.333, "formation_energy_eV_per_atom": -0.14, "structure_is_from": "OQMD"}, {"formula": "CaAg2Zn3", "space_group": "P6/mmm", "share_of_atoms": 0.128, "formation_energy_eV_per_atom": -0.238, "structure_is_from": "Alexandria"}], "energy_above_that_mixture_meV_per_atom": 68}, "notes_on_the_results": {"notes": ["No lower state came from starting with parallel spins."]}, "run_times": {"relaxation_and_ground_state": ["The learned potential PET-MAD, first guess at the structure, which DFT may not use (12 atoms): 12 s on 4 vCPUs (AMD EPYC).", "r²SCAN single point, 5 runs (12 atoms): from 23 s (54 k-points, spin-polarised) to 44 s (144 k-points, spin-polarised, light settings) on 4 vCPUs (Intel Xeon), summing to 2.6 min.", "r²SCAN relaxation, 2 runs (12 atoms, 5 steps): 8 s (168 k-points) and 23 s (360 k-points) on 16 vCPUs.", "r²SCAN single point with band energies (12 atoms, 192 k-points, bands at 184 k-points): 15 s on 16 vCPUs (Intel Xeon).", "Together these used 24 vCPU-minutes."]}}